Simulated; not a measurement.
{"property": "migration barrier of a dopant or an impurity", "host": "Y3Al5O12", "host_structure": "garnet", "guest": "Cl", "defect": "interstitial Cl", "charge": -1, "unpaired_electrons": 0, "choice_of_charge": "A rough first look in r²SCAN tried the charges +1 and −1. This one was taken as the lowest of those over part of the gap. It needn't be the stable one at a given Fermi level.", "definition": "The highest point of the lowest path that was found on which the guest can travel without end in at least one direction, counted from the defect's lowest form (a form is a relaxed local minimum), at a fixed charge and spin. As for diffusion in equilibrium, the path needn't pass through that form, though a guest that starts there has to get out of it first. The guest may take a host atom's site while that atom stays beside it (within 3.3 Å for the lowest form, unless the path has a lower one, and about 4.7 Å on the way, or 0.3 Å more in the larger cell). It leaves out the energy to form the defect, and any trapping at others.", "method": "Plane-wave PAW DFT in our DFT code, on the host's r²SCAN lattice, with the supercell fixed and all atoms free. Forms were relaxed from many starts and joined by climbing-image elastic bands, in r²SCAN at 420 eV, in 80 sites with one mean-value k-point. The search then went on from its low forms and hops in 320 sites with the Γ point. In all it took 128 relaxations and 98 bands in r²SCAN. r²SCAN's barrier is from single points on the deciding structures, at 520 eV with one mean-value k-point. HSE06's adds to each of those the change from r²SCAN to HSE06 in the 80-site cell, where both relaxed the forms and the bands. HSE06 had no search of its own. The barrier has no spin polarisation. Single points at 420 eV, with the searches' k-points, then tested the lowest form and the highest saddle against r²SCAN's triplet and, if that lay under 2.5 eV above, against a start with opposite spins. Warnings about magnetism can come from those. A charged cell has a uniform background, and no correction, which would nearly cancel in a barrier. There is no zero-point, thermal, spin–orbit or added dispersion term.", "known_errors": "Against measured barriers of interstitials, r²SCAN missed 13 in covalent semiconductors, mostly silicon, by 0.11 eV on average (at worst 0.75 too low); 5 of H, Li and He in TiO₂, SnO₂ and In₂O₃ by 0.42 eV on average (at worst 1.15 too low); and 10 loosely measured ones, most in nitrides, by 0.43 eV on average (at worst 1.15 too low). HSE06 did about as well. None was of a halogen or in HfO₂, ZrO₂ or Al₂O₃, and a measured barrier can include trapping or be along a harder direction. The search can miss a lower form or path. A second one, with other random starts and twice the effort, moved 3 of 97 barriers by over 0.1 eV. VASP, on the same structures, came within 0.02 eV of 18 r²SCAN barriers of closed-shell defects in hosts with a gap, on average, and 0.11 at worst.", "doubts": ["Some of these results are doubtful; see the notes after them."], "migration_barrier_eV": {"r2SCAN": 1.09, "HSE06": 0.98}, "r2SCAN_barrier_is_for_travel": "along [1 -1 1]", "directions": {"about": "These are r²SCAN's as relaxed, and those by extent count from form A. Directions and planes are in the conventional cell, and stand for their equivalents, which together may span more dimensions than one path does. All but the lowest had a lighter search, and so are upper bounds.", "r2SCAN_barriers_by_extent_of_travel_eV": {"along [1 -1 1]": 1.09, "in all three dimensions": 1.21}, "if_it_never_rests_on_a_host_site": {"r2SCAN_barrier_eV": 0.93, "from_a_form_whose_r2SCAN_energy_is_eV": 0.53, "which_is": "Cl 0.7 Å from a site of O, with a displaced O atom 2.4 Å from it. Nearest to the guest are 1 Al at 2.23 Å, 1 O at 2.36 Å, 1 Y at 2.43 Å, 1 Al at 2.46 Å, 4 O at 2.61 to 2.77 Å and 1 Y at 2.76 Å."}}, "path": {"about": "Structures and energies here are r²SCAN's as relaxed, before the final single points, and energies count from form A. A letter stands for all of a form's copies by symmetry, and a hop may be taken either way. Up to five of the lowest forms are listed, with those on the path. Other atoms than those named may lie well off their sites.", "forms": {"A": {"r2SCAN_energy_eV": 0.0, "is": "Cl 0.4 Å from a site of O, with a displaced O atom 2.5 Å from it. Nearest to the guest are 2 Al at 2.23 to 2.32 Å, 2 Y at 2.54 to 2.68 Å and 4 O at 2.55 to 2.79 Å."}, "B": {"r2SCAN_energy_eV": 0.21, "is": "Cl 0.4 Å from a site of O, with a displaced O atom 2.9 Å from it. Nearest to the guest are 2 Al at 2.18 to 2.36 Å and 2 Y at 2.67 to 2.70 Å."}, "C": {"r2SCAN_energy_eV": 0.53, "is": "Cl 0.7 Å from a site of O, with a displaced O atom 2.4 Å from it. Nearest to the guest are 1 Al at 2.23 Å, 1 O at 2.36 Å, 1 Y at 2.43 Å, 1 Al at 2.46 Å, 4 O at 2.61 to 2.77 Å and 1 Y at 2.76 Å."}, "D": {"r2SCAN_energy_eV": 0.68, "is": "Cl 0.5 Å from a site of O, with a displaced O atom 2.3 Å from it. Nearest to the guest are 2 Al at 2.10 to 2.23 Å, 1 O at 2.30 Å and 1 O at 2.61 Å."}, "E": {"r2SCAN_energy_eV": 0.73, "is": "Cl between the sites, with a displaced O atom 2.4 Å from it. Nearest to the guest are 2 Al at 2.17 to 2.18 Å, 4 O at 2.42 to 2.53 Å and 1 Al at 2.62 Å."}}, "hops": [{"hop": 1, "between": ["A", "D"], "largest_moves": "O by 2.0 Å, O by 1.9 Å and Cl by 0.6 Å", "r2SCAN_energies_along_it_eV": [0.0, 0.16, 0.47, 0.63, 0.8, 0.86, 0.78, 0.68]}, {"hop": 2, "between": ["D", "D"], "largest_moves": "Cl by 2.1 Å, O by 1.8 Å and O by 1.8 Å", "r2SCAN_energies_along_it_eV": [0.68, 0.8, 0.81, 0.92, 0.96, 0.87, 0.76, 0.73, 0.68]}, {"hop": 3, "between": ["C", "A"], "largest_moves": "Cl by 2.7 Å, O by 2.2 Å and O by 1.6 Å", "r2SCAN_energies_along_it_eV": [0.53, 0.66, 0.83, 1.02, 1.09, 1.02, 0.83, 0.64, 0.53, 0.16, 0.0], "is_the_highest": true}, {"hop": 4, "between": ["C", "A"], "largest_moves": "O by 0.8 Å", "r2SCAN_energies_along_it_eV": [0.53, 0.53, 0.4, 0.11, 0.0]}], "a_sequence_of_hops_that_repeats": [1, 2, 1, 3, 4], "at_the_highest_saddle": "Nearest to the guest are 2 Al at 2.20 Å, 2 O at 2.38 Å, 2 Y at 2.48 Å and 4 O at 2.62 to 2.65 Å."}, "r2SCAN_as_relaxed_by_sites_in_the_supercell_eV": {"80": 0.98, "320": 1.09, "80, for the larger cell's form and saddle": 0.98}, "structures": {"about": "The cells are the host's r²SCAN ones. The atoms are those within 4.5 Å of the guest, in Å from it, as r²SCAN relaxed them. The saddle needn't lie beside the lowest form.", "space_group": "Ia-3d (230)", "conventional_cell_ang": [[12.009, 0.0, 0.0], [0.0, 12.009, 0.0], [0.0, 0.0, 12.009]], "supercell_ang": [[12.009, 12.009, 0.0], [12.009, -12.009, 0.0], [-12.009, 0.0, -12.009]], "lowest_form": ["Cl 0.00 0.00 0.00", "Al -1.29 -1.54 -0.99", "Al -0.95 2.01 0.67", "Y 2.40 0.27 0.81", "O -2.39 -0.86 0.20", "O 1.80 0.58 -1.88", "Y -1.10 -1.32 2.05", "O 0.92 2.17 1.28", "O -0.49 2.49 -1.16", "O 0.22 -1.92 -2.03", "O 1.55 -1.63 1.87", "O -1.30 1.20 2.36", "O -1.25 -2.77 0.26", "Al 0.63 1.81 -2.38", "O -2.67 1.61 -0.01", "O -2.16 -0.60 -2.25", "O 2.72 -1.58 -0.55", "Al 2.09 -1.23 -2.35", "Al 2.10 -2.75 0.64", "Al -3.74 0.21 0.58", "Y -2.39 1.77 -2.37", "O -0.50 1.20 -3.58", "Al 2.13 3.28 0.64", "O 2.52 0.54 3.06", "O 3.37 2.16 0.05", "O 0.29 -0.63 3.95", "Y 0.60 1.74 3.62", "O 0.99 -3.98 0.02", "O -1.50 3.69 1.03", "Y -0.86 -1.24 -3.90", "O -3.57 -0.84 2.08", "Al 2.08 -1.27 3.64", "O -0.52 -3.71 2.47"], "highest_saddle": ["Cl 0.00 0.00 0.00", "Al -0.10 1.40 -1.69", "Al 1.40 -0.10 1.69", "O -1.47 0.30 -1.85", "O 0.30 -1.47 1.85", "Y -1.63 -0.29 1.85", "Y -0.29 -1.63 -1.85", "O 0.29 1.17 2.33", "O 1.17 0.29 -2.33", "O 0.49 2.57 -0.37", "O 2.57 0.49 0.37", "O -1.90 2.22 1.13", "O 2.22 -1.90 -1.13", "Al -0.13 2.86 1.52", "Al 2.86 -0.14 -1.52", "O -3.36 -0.69 0.29", "O -0.69 -3.36 -0.29", "Al -3.19 -0.11 -1.64", "Al -0.11 -3.19 1.64", "O -2.61 -1.95 -1.94", "O -1.95 -2.61 1.94", "O -0.71 2.63 -2.80", "O 2.63 -0.71 2.80", "Y 2.85 2.85 0.00", "Al -3.11 2.83 -0.01", "Al 2.83 -3.11 0.01", "O -3.76 1.66 -1.16", "O 1.66 -3.76 1.16", "O 1.66 3.48 1.88", "O 3.48 1.66 -1.88", "O -0.54 -1.37 -4.06", "O -1.37 -0.54 4.06", "Y -3.10 -3.10 0.00"]}, "notes_on_the_results": {"doubts": ["In r²SCAN a form with the displaced host atom further from the guest, or the host further rearranged, lies up to 0.7 eV below the lowest compact form. It isn't the zero here, so the barrier may be too low by that much, or the defect may break up before it travels."]}, "warnings_in_any_run_including_those_set_aside": {"cutoff_below_recommended": "The cutoff of 420 eV is below the recommended 500 eV.", "changed_orbitals": "An atom's p, d or f electrons moved to other orbitals or atoms between two SCF runs.", "neb_end_point": "The last end point is at least 0.033 eV higher than another geometry on the same side of the energy maximum, so the barrier from this end point is underestimated.", "lost_moment": "An atom or the cell lost its initial magnetic moment."}, "run_times": ["a first look at one charge, with several r²SCAN relaxations side by side, in our DFT code (81 atoms): 202 s on 16 vCPUs (AMD EPYC).", "a stretch of the search, which is many r²SCAN relaxations and elastic bands, in our DFT code, 3 runs (81 to 321 atoms): 2,001 to 6,454 s each on 16 vCPUs (AMD EPYC).", "r²SCAN single point, in our DFT code, 2 runs (81 atoms): 14 s each on 16 vCPUs (AMD EPYC).", "r²SCAN single point, at the higher cutoff and on the finer mesh, in our DFT code, 4 runs (321 atoms): 69 to 96 s each on 16 vCPUs (AMD EPYC).", "relaxations in r²SCAN and then in HSE06, in our DFT code (81 atoms): 52 s on 16 vCPUs (AMD EPYC).", "elastic bands in r²SCAN and then in HSE06, with their ends' relaxations, in our DFT code, 3 runs (81 atoms): 281 to 416 s each on 16 vCPUs (AMD EPYC).", "HSE06 single point, in our DFT code (81 atoms): 38 s on 16 vCPUs (AMD EPYC).", "r²SCAN single points that test a closed shell against spin-polarised states, in our DFT code, 3 runs (81 to 321 atoms): 37 to 189 s each on 16 vCPUs (AMD EPYC)."]}